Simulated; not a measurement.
{"formula": "C12H11Cl3N3Ru", "space_group": "P-1", "property": "magnetic ground state among collinear orders", "method": {"name": "r²SCAN+rVV10", "program": "dft", "known_error": "On insulators without a U in our tests, it told rightly whether a magnet has a net moment or is an antiferromagnet in 124 of 135, missed measured ordered moments by 0.4 μB on average, and gave an order to 9 of 22 that really have none. Its competing phases and elements may have used any of our builds. Put on one zero, their energies agreed within 0.13 meV per atom in nine of ten, but about one magnetic run in fifty ended in another state."}, "notes": ["The moments are spins alone, and a site's is that within a sphere whose radius is about 0.4 of its atom's shortest bond.", "A label such as Cl1 counts that element's sites, in the structure's order.", "Without a U, the gap in r²SCAN+rVV10 of a compound with moments on an open d shell can be several times too narrow."], "caution": "Some of these results are doubtful; see the notes after them.", "values": {"magnetic_order": "ferromagnetic", "kind_of_order_is_decided_in_this_method": false, "net_moment_μB_per_formula_unit": 1.0, "magnetisation_T": 0.034, "site_moments_μB": {"Ru": 0.6, "Cl1": 0.04, "Cl2": 0.05}, "list_of_orders": [{"order": "parallel spins", "energy_meV_per_magnetic_atom": 0}, {"order": "spins opposed in none of the Ru–Ru pairs at 6.72 Å, none at 6.84 Å, all at 7.49 Å and none at 7.95 Å", "energy_meV_per_magnetic_atom": 0.0}, {"order": "spins opposed in none of the Ru–Ru pairs at 6.72 Å, none at 6.84 Å, none at 7.49 Å and all at 7.95 Å", "energy_meV_per_magnetic_atom": 0.0}, {"order": "spins opposed in none of the Ru–Ru pairs at 6.72 Å, none at 6.84 Å, all at 7.49 Å and all at 7.95 Å", "energy_meV_per_magnetic_atom": 0.1}, {"order": "spins opposed in all of the Ru–Ru pairs at 6.72 Å, all at 6.84 Å, all at 7.49 Å and none at 7.95 Å", "energy_meV_per_magnetic_atom": 0.2}]}, "structure": {"cell": {"a": 6.843, "b": 7.954, "c": 12.602, "alpha": 87.04, "beta": 88.87, "gamma": 88.97}, "sites": [["Ru", "2i", 0.1809, 0.362, 0.27], ["C", "2i", -0.0051, 0.8607, 0.1874], ["C", "2i", 0.0919, 0.7062, 0.1992], ["C", "2i", 0.1227, 0.8238, 0.575], ["C", "2i", 0.1467, 0.3925, 0.6793], ["C", "2i", 0.1771, 0.1124, 0.7558], ["C", "2i", 0.2487, 0.2407, 0.6876], ["C", "2i", 0.2692, 0.8902, 0.5016], ["C", "2i", 0.2799, 0.6683, 0.1493], ["C", "2i", 0.3506, 0.4131, 0.9196], ["C", "2i", 0.3799, 0.7815, 0.0812], ["C", "2i", 0.4341, 0.2606, 0.9548], ["C", "2i", 0.4587, 0.5225, 0.854], ["N", "2i", 0.0082, 0.7674, 0.6342], ["N", "2i", 0.0191, 0.5813, 0.2653], ["N", "2i", 0.3583, 0.5149, 0.1779], ["H", "2i", 0.0542, 0.9615, 0.1364], ["H", "2i", 0.1978, 0.4955, 0.6275], ["H", "2i", 0.2046, 0.45, 0.9445], ["H", "2i", 0.2542, -0.0074, 0.7652], ["H", "2i", 0.2417, 0.8503, 0.4217], ["H", "2i", 0.2669, 0.0276, 0.4993], ["H", "2i", 0.3116, 0.9007, 0.0576], ["H", "2i", 0.3837, 0.2273, 0.6424], ["H", "2i", 0.3541, 0.1777, 1.0102], ["H", "2i", 0.4121, 0.8414, 0.5272], ["H", "2i", 0.4015, 0.6448, 0.827], ["Cl", "2i", 0.0083, 0.2863, 0.1192], ["Cl", "2i", 0.334, 0.451, 0.4195], ["Cl", "2i", 0.3843, 0.1173, 0.2623]], "relaxed_in": "r²SCAN+rVV10", "starting_structure": "a measured one from the Crystallography Open Database"}, "ground_state": {"method": "r²SCAN+rVV10", "program": "dft", "energy_above_hull_meV_per_atom": 242}, "notes_on_the_results": {"notes": ["By their coarse meshes of k-points, the list's energies can be several meV off.", "The lowest orders that were compared lie within 1 meV per magnetic atom of each other, so in this method the crystal would order only below about 10 K, if at all, unless other pairs of spins couple more strongly.", "Its volume ends 5% smaller than in the measured structure from which it began. The calculation leaves out thermal and zero-point expansion.", "The magnetic order is undecided, since the lowest states are too close to rank with confidence. One of them has opposed spins and no net moment, and the values are for another.", "This is the lowest state found from 17 collinear starts. The list's distances and energies, per Ru, are from rougher runs with fewer k-points, on the structure relaxed from parallel spins. With the full k-points, and relaxed only where that promised a gain, the best other state lies within 0.1 meV per Ru of it. The list leaves out further states, from +0.2 up.", "The ground state leaves out spin–orbit coupling, which is strong on Ru, and can change or remove the moments, and with them the order and any gap."]}}